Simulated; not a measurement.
{"formula": "CsAgTiF6", "space_group": "P312", "property": "relaxed structure and formation energy", "method": {"name": "r²SCAN", "program": "dft", "known_error": "On oxides and halides in our tests, it missed measured formation enthalpies by 0.07 eV per atom and volumes by 1% on average. Its competing phases and elements may have used any of our builds. Put on one zero, their energies agreed within 0.13 meV per atom in nine of ten, but about one magnetic run in fifty ended in another state."}, "notes": ["The hull is built from a list of measured and predicted phases of these elements, in the same method. Most of those were relaxed by a learned potential and then loosely by DFT, which in a few left the potential's cell as it was.", "In our tests the cohesive energies of 22 transition metals missed by 0.4 eV per atom on average, and a compound carries its elements' errors in proportion.", "The formation energy is relative to bcc Cs, fcc Ag, ω-Ti (lower in r²SCAN than its usual form) and F₂ molecules.", "Our list of phases has no other structure of this formula, so none was compared.", "r²SCAN puts Cu's and Ag's filled d levels too high, so such a compound's gap is typically 1 to 2 eV too narrow, and can close."], "values": {"formation_energy_eV_per_atom": -3.047, "energy_above_hull_meV_per_atom": 30, "cohesive_energy_eV_per_atom": 4.55, "band_gap_eV": 3.02, "gap_is_direct": true, "least_direct_gap_eV": 3.02, "density_g_per_cm3": 3.6, "volume_Å3_per_atom": 20.63, "magnetic_order": "none", "dimensions_of_bonding": 3, "is_polar": false, "nearest_neighbours_Å": {"Ti–F": 1.88, "Ag–F": 2.45, "Cs–F": 3.01}, "neighbours": {"Cs": "6 F at 3.01 Å [CsF₆ octahedron, angles 85 to 105°]", "Ag": "6 F at 2.45 Å", "Ti": "6 F at 1.88 Å [TiF₆ octahedron, angles 86 to 94°]", "F": "1 Ti at 1.88 Å, 1 Ag at 2.45 Å (Ti–F–Ag 106°) and 1 Cs at 3.01 Å"}, "shortest_distances_of_other_pairs_Å": {"Ag–Ti": 3.47}, "lowest_mixture_of_other_formulas": [{"formula": "Ag2TiF6", "space_group": "P-31m", "share_of_atoms": 0.5, "formation_energy_eV_per_atom": -2.602, "structure_is_by_analogy": true}, {"formula": "Cs2TiF6", "space_group": "P-3m1", "share_of_atoms": 0.5, "formation_energy_eV_per_atom": -3.55}], "energy_above_that_mixture_meV_per_atom": 30}, "structure": {"cell": {"a": 6.003, "c": 5.948}, "sites": [["Cs", "1a", 0, 0, 0], ["Ag", "1d", "1/3", "2/3", 0.5], ["Ti", "1f", "2/3", "1/3", 0.5], ["F", "6l", 0.4197, 0.0687, 0.681]], "relaxed_in": "r²SCAN", "before_relaxation": {"source": "a calculated one from the Alexandria database", "space_group": "C2", "cell": {"a": 6.135, "b": 10.603, "c": 5.827, "beta": 90.4}, "sites": [["Cs", "2a", 0, 0, 0], ["Ag", "2b", 0, 0.3338, 0.5], ["Ti", "2b", 0, 0.6702, 0.5], ["F", "4c", 0.1221, 0.54, 0.3205], ["F", "4c", 0.1495, 0.7943, 0.3219], ["F", "4c", 0.2439, 0.6813, 0.7003]]}}, "notes_on_the_results": {"notes": ["DFT reaches this structure both by itself and after a learned potential has taken the relaxation's first steps. No distortion of lower symmetry was looked for, except any that an order of spins or orbitals brings, so the crystal may be unstable against one.", "The crystal's relaxation began in space group C2 with 9 atoms in the primitive cell, and ended within 0.03 Å of the higher symmetry of space group P312.", "Through its 6 F, Ag shares edges with 3 Ti. Through its 6 F, Ti shares edges with 3 Ag. That count leaves out Cs.", "The relaxed crystal is itself among the listed phases, one from Alexandria.", "No moments survive from a start with parallel spins.", "The band gap is direct, at Γ."]}, "run_times": {"relaxation_and_ground_state": ["The learned potential PET-MAD, first guess at the structure, which DFT may not use (9 atoms): 12 s on 4 vCPUs (AMD EPYC).", "r²SCAN single point, 2 runs (9 atoms, 60 k-points, spin-polarised): 8 to 18 s each on 4 vCPUs.", "r²SCAN relaxation, 3 runs (9 atoms): from 13 s (32 k-points, 4 steps) to 34 s (60 k-points, 10 steps) on 4 vCPUs (Intel Xeon 6975P-C), summing to 72 s.", "r²SCAN single point with band energies, 2 runs (9 atoms, 60 k-points): 12 s (bands at 15 k-points) and 17 s (bands at 111 k-points) on 4 vCPUs.", "Together these used 9.3 vCPU-minutes."]}}